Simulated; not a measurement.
{"subject": "A step of wet etching: the Si–O bond of Si(OSiH₃)F₂–OSiH₃, attacked in water by water, helped by acetic acid, with 3 further water molecules", "context": "The cluster is a free molecule that stands for one site of SiO₂, with no lattice to hold it. The etchant is met in etchants and developers with acetic acid. Clusters and etchants are crossed systematically, so this needn't be a workable etch, and one step's rate isn't a film's etch rate.", "cluster_smiles": "F[Si:1](F)(O[SiH3])[O:2][SiH3]", "etchant_smiles": "[OH2:3].CC(O)=O", "numbered_atoms": "1 is the centre, 2 leaves it, and 3 or an atom like it attacks. Protons on N, O, S and halogens are free to move, so the names are of the starting forms.", "total_charge": 0, "method": {"search": "A learned potential (OrbMol-v2), with a correction for the solvent that we fitted to DFT, searched at random for the complexes, intermediates and saddles, with protons passing directly or by way of the other molecules. It kept only paths on which the named etchant breaks the named bond, though a water may bind the centre too, and which leave the cluster's other bonds whole. So an attack by another of the molecules, on another bond or on a capping group may be faster. Most of that search ran on a quicker network that we taught to copy the potential, which then refined the lowest. All structures are closed shells, so no path by way of radicals, or of the solid's own electrons and holes, was searched.", "structures_and_vibrations": "B3LYP-D4 in PySCF, in a C-PCM continuum of water with SMD's radii (but at least 2 Å for metals), then converged the lowest candidates, followed each saddle downhill to both its ends by relaxations in short steps, and gave the vibrations, by differences of its forces. Its basis is def2-SVP on H to F, and def2-TZVP on heavier atoms without the main groups' f functions, with diffuse functions on N, chalcogens and halogens. Every structure, vibration and energy here is from DFT or beyond. ", "energies": "Final energies are single points by PySCF, in the def2-TZVPD basis with density fitting, in SMD's continuum of water at 25 °C, with SMD18's radii for Br and I and at least 2 Å for each metal. Elements past Kr have def2's scalar-relativistic core potentials, and there is no other relativity, no spin–orbit coupling and no counterpoise correction. The second continuum is C-PCM, with 1.2 times the van der Waals radii (1.32 Å for H, and at least 2.4 Å for metals) and no surface tensions. The values in a vacuum are on the same structures. There most ions with two or more negative charges don't bind their last electrons, which only the basis holds in. CCSD(T) is a composite estimate of its basis limit in a vacuum, with ωB97M-V's solvation energy added: Hartree–Fock in quadruple zeta, MP2's correlation extrapolated from triple and quadruple zeta (both by PySCF), and Psi4's DLPNO-CCSD(T) less its local MP2 in triple zeta, with its normal cut-offs, but for a tight one on pairs and looser ones on triples. The bases are jun-cc-pV(n+d)Z for H, B to F and Al to Cl, cc-pwCVnZ for the d block, and aug-cc-pwCVnZ less its highest diffuse shell for the heavier p block, with core potentials from Cu on. The d block's outer cores and the heavier p block's d shells are correlated, and other cores are frozen. On 14 small reactions of ours, the local approximation was 0.014 eV (0.6% of their mean size) from canonical CCSD(T) on average, and at most 0.04 eV (3%), and bound every complex a little too weakly.", "charges_and_bond_orders": "Charges, Wiberg's bond orders (both in intrinsic atomic orbitals) and frontier levels are ωB97M-V's in SMD. Atoms are numbered by their lines in that point's own structure, and angles are in degrees.", "free_energies": "A free energy adds to each method's energy the zero-point and thermal terms of a rigid rotor and harmonic oscillator, with Grimme's free-rotor entropy for soft modes, at 1 mol/L. Each state is the lowest arrangement that was found for it, with no symmetry number or entropy of conformers, so values are for one bond. Changes of conformer and of hydrogen bonds, the moves of protons away from an intermediate's centre or within the reactants' and products' complexes, and a metal's uptake of water are all taken to be fast.", "barriers_and_rates": "The barrier is the largest rise in free energy along the path, from the separate reactants, their complex, or any intermediate that is reached before that rise's top. B3LYP-D4, with estimated thermal terms, judges which minima off the path are so reached. But where such a minimum seemed deep enough to raise the barrier, and its way in lay within about 30 kJ/mol of that top, ωB97M-V at 25 °C settles it for all methods. Every method's barrier is along the path that is lowest by ωB97M-V, which needn't be its own lowest. Rates are Eyring's, with no tunnelling or recrossing. The continuum is that of pure water at 25 °C at every temperature, which is a rough stand-in for a hot or concentrated bath, and its own entropy is counted in the energy. Bringing molecules together costs a gas's entropy here, so a barrier from the separate reactants probably grows too fast with temperature, by roughly 15 kJ/mol in 100 K, and these rates give no reliable activation energy."}, "known_errors": "These calculations missed their check against measurements, in every method. On 31 measured rates of molecules in water, ωB97M-V's barriers are 13 kJ/mol (17%) off on average, which is over a hundredfold in rate. It orders 49 of 53 clearly different pairs of molecules' rates rightly, but its differences are about as far off as the measured ones are large. Against 19 etch rates of Si, Ge and their compounds, each taken as one site's barrier, it's 27 kJ/mol (30%) off, and orders only 16 of 21 clear pairs rightly, so it doesn't predict selectivities. Its 22 activation energies are 30 kJ/mol (51%) too low on average. No molecule tested an oxidation, fluoride's attack on Si, or any bond of Si or Ge but Si–O, and nothing tested HfO₂, ZrO₂, a low-k film or any III–V compound but AlN. For Si–O bonds, ωB97M-V's barriers are 13 kJ/mol (19%) too high on average for four methylsiloxanes with H₃O⁺ and OH⁻, but 30 (30%) too low against six etch rates of silica. Water's own path also runs in such a bath, so a barrier above water's doesn't mean that this etchant slows the step. In our own tests, three new searches in place of the one, with an earlier and less thorough way of following them up, moved 102 barriers by 4 kJ/mol (6%) on average, 13 of them by over 10, and by at most 26. Converging and vibrating the structures again in a triple-zeta basis on every atom moved 21 smaller cases' barriers by 1.2 kJ/mol (1.4%) on average, and by at most 4. The forces leave out the grid's response. Adding it, on a finer grid, moved 34 structures' free energies by 0.3 kJ/mol on average (0.4% of a typical barrier), and by at most 3.", "separate_reactants": {"about": "The zero of every level is the cluster alone at 1 mol/L, and the etchant together with its waters at 1 mol/L, each in the continuum. The etchant's waters are arranged as in a further search, for forms with fewer hydrogen bonds, whose softer vibrations lower the free energy. ", "cluster": {"centre": "Si2", "centre's_charge": 2.09, "centre's_neighbours": [{"atoms": "Si2–O6", "group": "O(Si), which leaves", "length_ang": 1.59, "bond_order": 0.78, "charge": -1.02, "hydrogen_bonds_accepted": 0}, {"atoms": "Si2–F1", "group": "F", "length_ang": 1.597, "bond_order": 0.64, "charge": -0.58, "hydrogen_bonds_accepted": 0, "angle_from_the_leaving_atom": 109}, {"atoms": "Si2–F3", "group": "F", "length_ang": 1.596, "bond_order": 0.64, "charge": -0.58, "hydrogen_bonds_accepted": 0, "angle_from_the_leaving_atom": 109}, {"atoms": "Si2–O4", "group": "O(Si)", "length_ang": 1.589, "bond_order": 0.78, "charge": -1.02, "hydrogen_bonds_accepted": 0, "angle_from_the_leaving_atom": 115}], "highest_filled_eV": -11.351, "lowest_empty_eV": 0.655, "imaginary_modes_counted_as_real_per_cm": ["36i"]}, "etchant_with_its_waters": {"molecules": "C₂H₄O₂ + 4 H₂O", "highest_filled_eV": -10.804, "imaginary_modes_counted_as_real_per_cm": ["11i"]}}, "mechanism": "associative: the centre takes a new group, and the bond breaks afterwards", "lowest_path_found": [{"point": "the reactants' complex", "molecules": "Si₃H₆O₂F₂ + C₂H₄O₂ + 4 H₂O", "free_energy_at_25_C_kJ_per_mol": {"ωB97M-V": 34.3, "PBE0-D3(BJ)": 35.6, "r²SCAN-D4": 31.5, "LC-ωPBE-D3(BJ)": 36.2, "ωB97M-V in C-PCM": 39.3}, "energy_without_thermal_terms_by_ωB97M-V_kJ_per_mol": -42.4, "centre": "Si2", "centre's_charge": 2.07, "centre's_neighbours": [{"atoms": "Si2–O6", "group": "O(Si), which leaves", "length_ang": 1.584, "bond_order": 0.79, "charge": -1.01, "hydrogen_bonds_accepted": 0}, {"atoms": "Si2–F1", "group": "F", "length_ang": 1.601, "bond_order": 0.64, "charge": -0.57, "hydrogen_bonds_accepted": 0, "angle_from_the_leaving_atom": 110}, {"atoms": "Si2–F3", "group": "F", "length_ang": 1.597, "bond_order": 0.64, "charge": -0.57, "hydrogen_bonds_accepted": 0, "angle_from_the_leaving_atom": 109}, {"atoms": "Si2–O4", "group": "O(Si)", "length_ang": 1.591, "bond_order": 0.78, "charge": -1.01, "hydrogen_bonds_accepted": 0, "angle_from_the_leaving_atom": 114}]}, {"point": "saddle 1", "what": "Between the two ends of its descents, Si2–O14 forms.", "unstable_mode_per_cm": "168i", "that_mode_mostly_changes": ["Si2–O14"], "free_energy_at_25_C_kJ_per_mol": {"ωB97M-V": 47.1, "PBE0-D3(BJ)": 55.2, "r²SCAN-D4": 47.6, "LC-ωPBE-D3(BJ)": 53.6, "ωB97M-V in C-PCM": 51.2}, "energy_without_thermal_terms_by_ωB97M-V_kJ_per_mol": -35.9, "centre": "Si2", "centre's_charge": 2.01, "centre's_neighbours": [{"atoms": "Si2–O6", "group": "O(Si), which leaves", "length_ang": 1.602, "bond_order": 0.76, "charge": -1.01, "hydrogen_bonds_accepted": 0}, {"atoms": "Si2–F1", "group": "F", "length_ang": 1.608, "bond_order": 0.63, "charge": -0.58, "hydrogen_bonds_accepted": 0, "angle_from_the_leaving_atom": 117}, {"atoms": "Si2–F3", "group": "F", "length_ang": 1.643, "bond_order": 0.58, "charge": -0.61, "hydrogen_bonds_accepted": 0, "angle_from_the_leaving_atom": 99}, {"atoms": "Si2–O4", "group": "O(Si)", "length_ang": 1.614, "bond_order": 0.74, "charge": -1.01, "hydrogen_bonds_accepted": 0, "angle_from_the_leaving_atom": 120}, {"atoms": "Si2–O14", "group": "OH₂", "length_ang": 2.315, "bond_order": 0.21, "charge": -0.75, "hydrogen_bonds_accepted": 0, "angle_from_the_leaving_atom": 84}]}, {"point": "intermediate 1", "what": "an adduct", "molecules": "Si₃H₈O₃F₂ + C₂H₄O₂ + 3 H₂O", "free_energy_at_25_C_kJ_per_mol": {"ωB97M-V": 30.2, "PBE0-D3(BJ)": 32.4, "r²SCAN-D4": 25.3, "LC-ωPBE-D3(BJ)": 31.4, "ωB97M-V in C-PCM": 33.8}, "energy_without_thermal_terms_by_ωB97M-V_kJ_per_mol": -50.0, "centre": "Si2", "centre's_charge": 1.97, "centre's_neighbours": [{"atoms": "Si2–O6", "group": "O(Si), which leaves", "length_ang": 1.659, "bond_order": 0.67, "charge": -1.01, "hydrogen_bonds_accepted": 1}, {"atoms": "Si2–F1", "group": "F", "length_ang": 1.7, "bond_order": 0.52, "charge": -0.62, "hydrogen_bonds_accepted": 0, "angle_from_the_leaving_atom": 93}, {"atoms": "Si2–F3", "group": "F", "length_ang": 1.63, "bond_order": 0.61, "charge": -0.59, "hydrogen_bonds_accepted": 0, "angle_from_the_leaving_atom": 116}, {"atoms": "Si2–O4", "group": "O(Si)", "length_ang": 1.641, "bond_order": 0.71, "charge": -1.02, "hydrogen_bonds_accepted": 0, "angle_from_the_leaving_atom": 121}, {"atoms": "Si2–O8", "group": "OH₂", "length_ang": 1.847, "bond_order": 0.44, "charge": -0.71, "hydrogen_bonds_accepted": 0, "angle_from_the_leaving_atom": 90}]}, {"point": "saddle 2", "what": "Between the two ends of its descents, H22 moves from O8 to O12 and H27 moves from O11 to O15.", "unstable_mode_per_cm": "649i", "that_mode_mostly_changes": ["O12–H22", "O8–H22"], "free_energy_at_25_C_kJ_per_mol": {"ωB97M-V": 52.8, "PBE0-D3(BJ)": 46.7, "r²SCAN-D4": 36.7, "LC-ωPBE-D3(BJ)": 48.6, "ωB97M-V in C-PCM": 59.2}, "energy_without_thermal_terms_by_ωB97M-V_kJ_per_mol": -19.9, "centre": "Si2", "centre's_charge": 1.96, "centre's_neighbours": [{"atoms": "Si2–O6", "group": "O(Si), which leaves", "length_ang": 1.682, "bond_order": 0.64, "charge": -1.0, "hydrogen_bonds_accepted": 1}, {"atoms": "Si2–F1", "group": "F", "length_ang": 1.721, "bond_order": 0.49, "charge": -0.62, "hydrogen_bonds_accepted": 0, "angle_from_the_leaving_atom": 90}, {"atoms": "Si2–F3", "group": "F", "length_ang": 1.641, "bond_order": 0.6, "charge": -0.6, "hydrogen_bonds_accepted": 0, "angle_from_the_leaving_atom": 116}, {"atoms": "Si2–O4", "group": "O(Si)", "length_ang": 1.65, "bond_order": 0.69, "charge": -1.02, "hydrogen_bonds_accepted": 0, "angle_from_the_leaving_atom": 120}, {"atoms": "Si2–O8", "group": "OH₂", "length_ang": 1.766, "bond_order": 0.52, "charge": -0.79, "hydrogen_bonds_accepted": 0, "angle_from_the_leaving_atom": 92}], "other_changing_bonds": [{"atoms": "O8–H22", "length_ang": 1.193, "bond_order": 0.42}, {"atoms": "O11–H27", "length_ang": 1.446, "bond_order": 0.23}, {"atoms": "O12–H22", "length_ang": 1.215, "bond_order": 0.41}, {"atoms": "O15–H27", "length_ang": 1.054, "bond_order": 0.59}]}, {"point": "intermediate 2", "what": "an adduct", "molecules": "Si₃H₇O₃F₂⁻ + C₂H₄O₂ + H₃O⁺ + 2 H₂O", "free_energy_at_25_C_kJ_per_mol": {"ωB97M-V": 35.7, "PBE0-D3(BJ)": 36.3, "r²SCAN-D4": 26.1, "LC-ωPBE-D3(BJ)": 37.8, "ωB97M-V in C-PCM": 46.4}, "energy_without_thermal_terms_by_ωB97M-V_kJ_per_mol": -52.3, "centre": "Si2", "centre's_charge": 1.94, "centre's_neighbours": [{"atoms": "Si2–O6", "group": "O(Si), which leaves", "length_ang": 1.672, "bond_order": 0.66, "charge": -1.01, "hydrogen_bonds_accepted": 1}, {"atoms": "Si2–F1", "group": "F", "length_ang": 1.801, "bond_order": 0.41, "charge": -0.6, "hydrogen_bonds_accepted": 1, "angle_from_the_leaving_atom": 89}, {"atoms": "Si2–F3", "group": "F", "length_ang": 1.684, "bond_order": 0.51, "charge": -0.65, "hydrogen_bonds_accepted": 0, "angle_from_the_leaving_atom": 92}, {"atoms": "Si2–O4", "group": "O(Si)", "length_ang": 1.653, "bond_order": 0.7, "charge": -1.01, "hydrogen_bonds_accepted": 0, "angle_from_the_leaving_atom": 120}, {"atoms": "Si2–O8", "group": "OH", "length_ang": 1.676, "bond_order": 0.68, "charge": -0.86, "hydrogen_bonds_accepted": 1, "angle_from_the_leaving_atom": 117}]}, {"point": "saddle 3", "what": "Between the two ends of its descents, H31 moves from O14 to O6.", "unstable_mode_per_cm": "484i", "that_mode_mostly_changes": ["O6–H31", "O14–H31"], "free_energy_at_25_C_kJ_per_mol": {"ωB97M-V": 48.5, "PBE0-D3(BJ)": 44.6, "r²SCAN-D4": 36.5, "LC-ωPBE-D3(BJ)": 45.3, "ωB97M-V in C-PCM": 58.6}, "energy_without_thermal_terms_by_ωB97M-V_kJ_per_mol": -32.4, "centre": "Si2", "centre's_charge": 1.96, "centre's_neighbours": [{"atoms": "Si2–O6", "group": "O(Si), which leaves", "length_ang": 1.831, "bond_order": 0.45, "charge": -0.92, "hydrogen_bonds_accepted": 1}, {"atoms": "Si2–F1", "group": "F", "length_ang": 1.637, "bond_order": 0.6, "charge": -0.6, "hydrogen_bonds_accepted": 0, "angle_from_the_leaving_atom": 87}, {"atoms": "Si2–F3", "group": "F", "length_ang": 1.695, "bond_order": 0.52, "charge": -0.63, "hydrogen_bonds_accepted": 0, "angle_from_the_leaving_atom": 177}, {"atoms": "Si2–O4", "group": "O(Si)", "length_ang": 1.657, "bond_order": 0.66, "charge": -1.01, "hydrogen_bonds_accepted": 0, "angle_from_the_leaving_atom": 88}, {"atoms": "Si2–O13", "group": "OH", "length_ang": 1.659, "bond_order": 0.71, "charge": -0.89, "hydrogen_bonds_accepted": 1, "angle_from_the_leaving_atom": 92}], "other_changing_bonds": [{"atoms": "O6–H31", "length_ang": 1.231, "bond_order": 0.39}, {"atoms": "O14–H31", "length_ang": 1.183, "bond_order": 0.44}]}, {"point": "intermediate 3", "what": "an adduct", "molecules": "Si₃H₈O₃F₂ + C₂H₄O₂ + 3 H₂O", "free_energy_at_25_C_kJ_per_mol": {"ωB97M-V": 47.2, "PBE0-D3(BJ)": 47.2, "r²SCAN-D4": 41.0, "LC-ωPBE-D3(BJ)": 46.7, "ωB97M-V in C-PCM": 51.8}, "energy_without_thermal_terms_by_ωB97M-V_kJ_per_mol": -36.4, "centre": "Si2", "centre's_charge": 1.97, "centre's_neighbours": [{"atoms": "Si2–O6", "group": "OH(Si), which leaves", "length_ang": 1.909, "bond_order": 0.38, "charge": -0.85, "hydrogen_bonds_accepted": 0}, {"atoms": "Si2–F1", "group": "F", "length_ang": 1.628, "bond_order": 0.61, "charge": -0.59, "hydrogen_bonds_accepted": 0, "angle_from_the_leaving_atom": 86}, {"atoms": "Si2–F3", "group": "F", "length_ang": 1.676, "bond_order": 0.54, "charge": -0.62, "hydrogen_bonds_accepted": 0, "angle_from_the_leaving_atom": 176}, {"atoms": "Si2–O4", "group": "O(Si)", "length_ang": 1.646, "bond_order": 0.68, "charge": -1.02, "hydrogen_bonds_accepted": 0, "angle_from_the_leaving_atom": 85}, {"atoms": "Si2–O13", "group": "OH", "length_ang": 1.647, "bond_order": 0.73, "charge": -0.89, "hydrogen_bonds_accepted": 1, "angle_from_the_leaving_atom": 90}]}, {"point": "saddle 4", "what": "Between the two ends of its descents, Si2–O6 breaks.", "unstable_mode_per_cm": "138i", "that_mode_mostly_changes": ["Si2–O6"], "free_energy_at_25_C_kJ_per_mol": {"ωB97M-V": 47.5, "PBE0-D3(BJ)": 49.8, "r²SCAN-D4": 44.1, "LC-ωPBE-D3(BJ)": 50.9, "ωB97M-V in C-PCM": 53.4}, "energy_without_thermal_terms_by_ωB97M-V_kJ_per_mol": -30.0, "centre": "Si2", "centre's_charge": 2.01, "centre's_neighbours": [{"atoms": "Si2–O6", "group": "OH(Si), which leaves", "length_ang": 2.304, "bond_order": 0.2, "charge": -0.88, "hydrogen_bonds_accepted": 0}, {"atoms": "Si2–F1", "group": "F", "length_ang": 1.605, "bond_order": 0.64, "charge": -0.57, "hydrogen_bonds_accepted": 0, "angle_from_the_leaving_atom": 79}, {"atoms": "Si2–F3", "group": "F", "length_ang": 1.635, "bond_order": 0.58, "charge": -0.6, "hydrogen_bonds_accepted": 0, "angle_from_the_leaving_atom": 176}, {"atoms": "Si2–O4", "group": "O(Si)", "length_ang": 1.618, "bond_order": 0.72, "charge": -1.01, "hydrogen_bonds_accepted": 0, "angle_from_the_leaving_atom": 80}, {"atoms": "Si2–O13", "group": "OH", "length_ang": 1.622, "bond_order": 0.78, "charge": -0.89, "hydrogen_bonds_accepted": 1, "angle_from_the_leaving_atom": 84}], "other_imaginary_modes_counted_as_real_per_cm": ["6i"]}, {"point": "the products' complex", "molecules": "Si₂H₄O₂F₂ + C₂H₄O₂ + SiH₄O + 3 H₂O", "free_energy_at_25_C_kJ_per_mol": {"ωB97M-V": 37.2, "PBE0-D3(BJ)": 31.7, "r²SCAN-D4": 29.4, "LC-ωPBE-D3(BJ)": 37.3, "ωB97M-V in C-PCM": 43.4}, "energy_without_thermal_terms_by_ωB97M-V_kJ_per_mol": -38.7, "centre": "Si2", "centre's_charge": 2.06, "centre's_neighbours": [{"atoms": "Si2–O6", "group": "OH(Si), which leaves", "length_ang": 4.179, "bond_order": 0, "charge": -0.89, "hydrogen_bonds_accepted": 1}, {"atoms": "Si2–F1", "group": "F", "length_ang": 1.601, "bond_order": 0.64, "charge": -0.58, "hydrogen_bonds_accepted": 0}, {"atoms": "Si2–F3", "group": "F", "length_ang": 1.598, "bond_order": 0.64, "charge": -0.57, "hydrogen_bonds_accepted": 0}, {"atoms": "Si2–O4", "group": "O(Si)", "length_ang": 1.589, "bond_order": 0.77, "charge": -1.02, "hydrogen_bonds_accepted": 0}, {"atoms": "Si2–O13", "group": "OH", "length_ang": 1.6, "bond_order": 0.82, "charge": -0.93, "hydrogen_bonds_accepted": 1}]}], "barrier": {"at_25_C_kJ_per_mol": {"ωB97M-V": 52.8, "PBE0-D3(BJ)": 55.2, "r²SCAN-D4": 47.6, "LC-ωPBE-D3(BJ)": 53.6, "ωB97M-V in C-PCM": 59.2}, "range_over_the_methods_kJ_per_mol": 11.6, "that_range_as_percent_of_ωB97M-V's_barrier": 22, "by_ωB97M-V_it_runs": "from the separate reactants to saddle 2", "its_parts_by_ωB97M-V_kJ_per_mol": {"energy_in_a_vacuum": 22.8, "the_continuum": -42.7, "zero_point_energy": 2.9, "thermal_enthalpy": -8.2, "minus_T_times_entropy": 78.0}, "the_same_rise_by_the_structures'_B3LYP-D4_kJ_per_mol": 44.7}, "rates": [{"celsius": 25, "barrier_by_ωB97M-V_kJ_per_mol": 52.8, "log10_of_the_rate_per_second_with_1_mol_per_L_of_etchant": {"ωB97M-V": 3.5, "PBE0-D3(BJ)": 3.1, "r²SCAN-D4": 4.5, "LC-ωPBE-D3(BJ)": 3.4, "ωB97M-V in C-PCM": 2.4}, "log10_of_the_dilute_rate_constant_from_the_separate_reactants_by_ωB97M-V_L_per_mol_s": 3.5}, {"celsius": 80, "barrier_by_ωB97M-V_kJ_per_mol": 66.4, "log10_of_the_rate_per_second_with_1_mol_per_L_of_etchant": {"ωB97M-V": 3.0, "PBE0-D3(BJ)": 2.8, "r²SCAN-D4": 3.9, "LC-ωPBE-D3(BJ)": 3.1, "ωB97M-V in C-PCM": 2.1}}], "net_reaction": {"about": "That bond's reaction with the neutral reagent, between separate molecules in the continuum with no explicit water, each at 1 mol/L but for water, which is pure. Against eight measured equilibria, ωB97M-V's net reactions are 28 kJ/mol (109%) too favourable for the four in which HF replaces a borate's OH, and 6 (47%) off on average for the rest.", "smiles": "F[Si](F)(O[SiH3])O[SiH3] + O >> O[SiH3] + O[Si](F)(F)O[SiH3]", "free_energy_at_25_C_kJ_per_mol": {"ωB97M-V": 6.5, "PBE0-D3(BJ)": 7.6, "r²SCAN-D4": 5.5, "LC-ωPBE-D3(BJ)": 9.4, "CCSD(T)": 9.1, "ωB97M-V in C-PCM": 7.0}, "energy_without_thermal_terms_by_ωB97M-V_kJ_per_mol": 17.1}, "other_saddles_or_held_points": {"about": "These are the structures' own B3LYP-D4 energies, with no thermal terms, above the reactants' complex. None is on the paths above.", "list": [{"between": ["the products' complex", "intermediate 2"], "is_a_saddle": true, "energy_kJ_per_mol": 41.0, "changing_bonds_ang": ["Si–O 2.31", "O–H 1.03", "O–H 1.53"]}]}, "starts_in_the_search": 8694, "series": ["Si–OSiH₃, with F or OSiH₃ on the centre, in which what changes is the number of OSiH₃ groups on the centre", "Si(OSiH₃)–OSiH₃, with OH or F on the centre, in which what changes is the number of F groups on the centre", "Si(OSiH₃)F₂–OSiH₃ with each etchant"], "structures_ang": {"the separate cluster": ["F 0.261 2.665 0.626", "Si -0.542 1.388 0.104", "F -1.991 1.951 -0.260", "O 0.155 0.840 -1.214", "Si 0.895 -0.224 -2.245", "O -0.681 0.331 1.283", "Si -0.407 -1.057 2.145", "H 0.279 -0.064 -3.579", "H 0.693 -1.600 -1.737", "H 2.336 0.105 -2.293", "H 0.588 -1.880 1.422", "H 0.105 -0.674 3.479", "H -1.691 -1.781 2.269"], "the reactants' complex": ["F 0.771 1.382 3.330", "Si -0.113 0.937 2.072", "F -1.561 1.539 2.373", "O 0.474 1.599 0.750", "Si 1.287 2.806 -0.048", "O -0.201 -0.643 2.005", "Si 0.017 -2.236 2.395", "O -3.071 -0.867 0.350", "C 3.133 -0.835 -0.154", "C 1.838 -0.834 -0.912", "O 1.028 -1.816 -0.582", "O 1.556 0.026 -1.749", "O -2.657 1.578 -0.812", "O -1.357 -1.832 -1.579", "O -0.909 0.643 -2.721", "H 0.683 2.967 -1.384", "H 2.716 2.444 -0.144", "H 1.136 4.057 0.732", "H 1.458 -2.559 2.364", "H -0.512 -2.443 3.764", "H -0.740 -3.064 1.436", "H -2.985 0.058 0.008", "H -3.997 -1.106 0.198", "H 2.935 -0.438 0.856", "H 3.517 -1.858 -0.038", "H 3.872 -0.194 -0.649", "H 0.104 -1.771 -1.023", "H -1.982 1.345 -1.493", "H -2.254 2.280 -0.280", "H -1.370 -1.049 -2.172", "H -1.987 -1.590 -0.856", "H 0.017 0.463 -2.425", "H -0.845 1.013 -3.613"], "saddle 1": ["F -2.800 -1.889 -0.967", "Si -1.910 -0.551 -1.025", "F -3.136 0.454 -1.456", "O -1.508 0.088 0.402", "Si -2.113 1.016 1.630", "O -0.951 -0.356 -2.294", "Si 0.194 -0.703 -3.421", "O 1.510 -0.618 2.517", "C 0.448 3.146 -0.676", "C 1.066 1.935 -0.044", "O 1.584 1.092 -0.916", "O 1.067 1.733 1.170", "O 2.264 -1.263 0.015", "O -0.351 -2.153 -0.421", "O -0.475 -2.539 2.296", "H -2.019 2.450 1.278", "H -3.534 0.656 1.854", "H -1.333 0.731 2.852", "H 1.354 -1.382 -2.806", "H 0.620 0.568 -4.047", "H -0.409 -1.588 -4.447", "H 1.353 0.268 2.108", "H 2.038 -0.460 3.314", "H -0.504 2.838 -1.140", "H 0.249 3.917 0.078", "H 1.094 3.537 -1.474", "H 1.909 0.234 -0.498", "H 2.216 -1.205 1.000", "H 3.120 -1.655 -0.212", "H 0.583 -1.847 -0.417", "H -0.509 -2.374 0.530", "H -1.293 -2.261 2.735", "H 0.175 -1.823 2.486"], "intermediate 1": ["F 2.997 -0.859 -1.662", "Si 1.331 -0.542 -1.537", "F 1.126 -0.993 -3.090", "O 1.565 1.020 -1.091", "Si 2.820 1.958 -0.573", "O 1.106 -1.728 -0.398", "Si 2.087 -2.963 0.131", "O -0.478 -0.174 -1.528", "C -0.831 3.791 1.216", "C -0.872 2.320 0.929", "O -0.342 1.572 1.869", "O -1.368 1.850 -0.099", "O -2.162 -2.132 -1.510", "O -3.260 -1.650 0.962", "O -0.653 -0.965 1.642", "H 3.789 2.193 -1.670", "H 3.510 1.320 0.573", "H 2.238 3.251 -0.145", "H 1.253 -3.783 1.038", "H 2.543 -3.787 -1.012", "H 3.251 -2.431 0.875", "H -0.815 0.531 -0.901", "H -1.142 -0.945 -1.547", "H 0.189 4.084 1.507", "H -1.492 4.006 2.071", "H -1.159 4.365 0.342", "H -0.473 0.565 1.703", "H -2.654 -2.015 -0.662", "H -2.830 -2.063 -2.210", "H -3.662 -2.380 1.460", "H -3.905 -0.926 1.005", "H -1.584 -1.200 1.427", "H -0.120 -1.287 0.884"], "saddle 2": ["F 3.115 -0.895 -1.088", "Si 1.452 -0.457 -1.130", "F 1.429 -0.896 -2.711", "O 1.796 1.072 -0.611", "Si 3.097 1.850 0.032", "O 1.095 -1.668 -0.019", "Si 2.056 -2.896 0.576", "O -0.247 0.008 -1.255", "C -1.457 3.678 1.341", "C -1.192 2.252 0.939", "O -0.936 1.395 1.822", "O -1.217 1.997 -0.317", "O -2.063 -1.792 -2.210", "O -3.135 -1.771 0.316", "O -0.982 -1.083 1.516", "H 3.623 1.119 1.211", "H 2.628 3.190 0.459", "H 4.177 2.010 -0.971", "H 3.154 -2.363 1.413", "H 1.156 -3.720 1.416", "H 2.596 -3.720 -0.527", "H -0.746 0.953 -0.725", "H -0.897 -0.641 -1.616", "H -0.518 4.243 1.217", "H -1.768 3.743 2.391", "H -2.210 4.134 0.683", "H -0.952 -0.032 1.594", "H -2.582 -1.498 -2.976", "H -1.688 -2.649 -2.469", "H -2.869 -1.791 -0.635", "H -3.821 -1.088 0.380", "H -1.863 -1.344 1.051", "H -0.233 -1.342 0.901"], "intermediate 2": ["F 1.687 0.299 -0.168", "Si 0.753 1.601 0.656", "F -0.132 2.796 1.445", "O 2.186 2.236 1.183", "Si 3.779 1.838 1.044", "O 0.129 2.050 -0.830", "Si 0.540 1.653 -2.386", "O -0.082 0.425 1.509", "C -0.038 -4.105 -0.775", "C 0.305 -2.734 -0.287", "O 1.324 -2.174 -0.909", "O -0.304 -2.154 0.615", "O -2.699 2.212 -0.527", "O -3.046 -1.816 0.799", "O -2.641 0.616 1.500", "H 4.539 2.860 1.803", "H 4.224 1.863 -0.370", "H 4.057 0.503 1.627", "H 1.979 1.897 -2.635", "H 0.205 0.243 -2.691", "H -0.266 2.539 -3.261", "H 0.016 -0.506 1.201", "H -1.730 2.318 -0.660", "H 0.861 -4.740 -0.755", "H -0.832 -4.545 -0.161", "H -0.368 -4.037 -1.824", "H 1.468 -1.239 -0.591", "H -2.788 1.243 0.704", "H -3.030 3.101 -0.323", "H -2.112 -2.124 0.756", "H -3.469 -2.360 1.483", "H -2.896 -0.341 1.220", "H -1.620 0.585 1.609"], "saddle 3": ["F -1.122 -2.235 -2.488", "Si -0.549 -0.763 -2.057", "F -1.113 -0.122 -3.521", "O 1.022 -0.351 -2.388", "Si 1.816 0.609 -3.467", "O 0.065 -1.545 -0.519", "Si 1.589 -1.338 0.136", "O -1.927 -1.417 2.772", "C 0.471 1.443 3.209", "C -0.192 1.583 1.872", "O -1.042 0.784 1.461", "O 0.225 2.602 1.159", "O -1.536 0.262 -1.205", "O -1.559 -2.870 0.676", "O -0.860 2.902 -1.191", "H 3.237 0.643 -3.047", "H 1.722 0.060 -4.841", "H 1.265 1.987 -3.444", "H 1.913 0.093 0.306", "H 1.516 -1.983 1.470", "H 2.627 -2.016 -0.670", "H -1.334 -1.644 3.506", "H -1.574 -0.569 2.401", "H 0.688 2.427 3.646", "H -0.148 0.840 3.883", "H 1.431 0.923 3.052", "H -1.392 0.315 -0.234", "H -1.719 -2.378 1.558", "H -1.205 -3.749 0.890", "H -0.217 2.671 0.241", "H -0.745 -2.246 0.087", "H -1.176 1.990 -1.396", "H -0.177 3.090 -1.855"], "intermediate 3": ["F -1.209 -2.278 -2.342", "Si -0.456 -0.865 -2.051", "F -0.793 -0.313 -3.597", "O 1.178 -0.756 -2.222", "Si 2.266 -0.190 -3.329", "O -0.051 -1.600 -0.336", "Si 1.461 -1.551 0.420", "O -2.295 -0.818 2.781", "C 0.548 1.650 3.057", "C -0.023 1.748 1.676", "O -0.929 1.008 1.276", "O 0.539 2.656 0.915", "O -1.322 0.343 -1.343", "O -1.912 -2.708 0.928", "O -0.337 2.875 -1.528", "H 2.002 1.235 -3.636", "H 3.606 -0.330 -2.715", "H 2.200 -0.991 -4.574", "H 2.412 -2.456 -0.255", "H 1.962 -0.165 0.456", "H 1.194 -2.032 1.794", "H -1.825 -1.023 3.603", "H -1.754 -0.121 2.338", "H 0.849 2.638 3.431", "H -0.170 1.174 3.736", "H 1.451 1.019 3.000", "H -1.229 0.480 -0.371", "H -2.711 -2.792 0.385", "H -2.137 -2.058 1.653", "H 0.146 2.706 -0.025", "H -0.842 -2.066 0.175", "H -0.806 2.019 -1.666", "H -1.012 3.564 -1.630"], "saddle 4": ["F -1.449 -2.091 -2.500", "Si -0.699 -0.685 -2.313", "F -1.064 -0.067 -3.782", "O 0.917 -0.739 -2.386", "Si 2.245 -0.061 -3.104", "O -0.248 -1.682 -0.285", "Si 1.252 -1.731 0.425", "O -2.377 -0.573 2.814", "C 0.677 1.558 2.946", "C 0.118 1.680 1.561", "O -0.865 1.036 1.175", "O 0.747 2.541 0.797", "O -1.429 0.446 -1.408", "O -2.353 -2.561 0.978", "O -0.271 2.973 -1.566", "H 3.425 -0.462 -2.309", "H 2.369 -0.558 -4.494", "H 2.105 1.415 -3.106", "H 1.858 -0.381 0.425", "H 1.079 -2.198 1.822", "H 2.140 -2.667 -0.303", "H -1.881 -0.779 3.621", "H -1.790 0.034 2.302", "H 0.359 2.440 3.526", "H 0.300 0.652 3.434", "H 1.775 1.556 2.915", "H -1.232 0.536 -0.442", "H -2.415 -1.913 1.728", "H -2.214 -3.427 1.392", "H 0.324 2.660 -0.122", "H -1.047 -2.053 0.207", "H -0.793 2.156 -1.721", "H 0.439 2.946 -2.227"], "the products' complex": ["F -3.822 1.395 0.968", "Si -2.615 0.351 0.827", "F -2.633 -0.471 2.197", "O -1.248 1.151 0.697", "Si -0.071 2.306 0.720", "O 0.794 -1.756 2.012", "Si 0.361 -1.208 3.518", "O -0.097 0.872 -3.090", "C 3.317 0.528 -1.396", "C 2.301 -0.282 -0.652", "O 2.698 -0.710 0.526", "O 1.167 -0.503 -1.088", "O -2.890 -0.704 -0.344", "O -2.643 0.021 -2.795", "O -0.590 -2.414 -0.126", "H 0.152 2.777 -0.664", "H -0.517 3.429 1.576", "H 1.164 1.708 1.266", "H -0.730 -2.040 4.077", "H 1.575 -1.323 4.358", "H -0.066 0.211 3.477", "H -0.039 1.810 -2.850", "H -1.705 0.327 -2.938", "H 4.334 0.165 -1.195", "H 3.248 1.566 -1.029", "H 3.100 0.521 -2.471", "H -1.479 -2.025 -0.242", "H -2.801 -0.435 -1.327", "H -2.778 -0.708 -3.420", "H 0.427 0.404 -2.398", "H 1.952 -1.139 1.056", "H 0.121 -2.046 1.329", "H 0.011 -1.778 -0.576"]}, "run_times": ["search by a learned potential (OrbMol-v2) plus a model of solvation (33 atoms): 938 s on 32 vCPUs (AMD EPYC).", "convergence of saddles, with the descents to their ends, by B3LYP-D4 in C-PCM water, in PySCF, 5 runs (33 atoms): 966 to 1,195 s each on 16 vCPUs (AMD EPYC, Intel Xeon).", "relaxation of the lowest candidates by B3LYP-D4 in C-PCM water, in PySCF, 6 runs (33 atoms): 111 to 861 s each on 16 vCPUs (AMD EPYC, Intel Xeon).", "vibrations by B3LYP-D4 in C-PCM water, in PySCF, 9 runs (33 atoms): 962 to 1,368 s each on 32 vCPUs (AMD EPYC, Intel Xeon).", "def2-TZVPD single points in PySCF, in four functionals in SMD water, and in ωB97M-V also in C-PCM and a vacuum, 10 runs (33 atoms): 791 to 1,513 s each on 8 vCPUs (AMD EPYC, Intel Xeon).", "search by a learned potential (OrbMol-v2) plus a model of solvation, 2 runs (13 to 20 atoms): 125 to 767 s each on 16 vCPUs (AMD EPYC).", "relaxation of the lowest candidates by B3LYP-D4 in C-PCM water, in PySCF, 5 runs (3 to 20 atoms): 17 to 294 s each on 4 vCPUs (AMD EPYC, Intel Xeon).", "vibrations by B3LYP-D4 in C-PCM water, in PySCF, 2 runs (13 to 20 atoms): 110 to 231 s each on 16 vCPUs (AMD EPYC, Intel Xeon).", "search by a learned potential (OrbMol-v2) plus a model of solvation, 3 runs (3 to 10 atoms): 10 to 237 s each on 4 vCPUs (AMD EPYC, Intel Xeon).", "vibrations by B3LYP-D4 in C-PCM water, in PySCF, 3 runs (3 to 10 atoms): 7 to 150 s each on 4 vCPUs (AMD EPYC, Intel Xeon).", "def2-TZVPD single points in PySCF, in four functionals in SMD water, and in ωB97M-V also in C-PCM and a vacuum, 5 runs (3 to 20 atoms): 18 to 510 s each on 4 vCPUs (AMD EPYC, Intel Xeon)."]}